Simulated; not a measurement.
{"formula": "CaF2", "space_group": "Fm-3m", "property": "sound speeds, the Debye temperature, and rough estimates of the thermal conductivity", "method": {"name": "Christoffel's equation for sound, starting from the crystal as relaxed in PBEsol", "program": "dft", "run_in": "PBEsol", "by_quantity": ["Debye temperature, longitudinal speed of sound, transverse speed of sound: PBEsol, from the elastic constants"], "in_general": "The elastic constants, from strained cells in the ground state's own method, give the speeds and the Debye temperature. Cahill's model gives the conductivity of a glass, and Slack's formula a rough one for the crystal, with no scattering calculated and the anharmonicity guessed from Poisson's ratio. In our test on 51 measured crystals, with r²SCAN's elastic constants, Slack's was typically off by a factor of 2.6, either way. The ground state's own program gives the stresses. Our own scripts fit the elastic constants to them, and apply the published formulas."}, "values": {"longitudinal_sound_speed_of_a_polycrystal_in_km/s": 6.61, "shear_sound_speed_of_a_polycrystal_in_km/s": 3.59, "Debye_mean_of_the_sound_speeds_in_km/s": 3.97, "highest_sound_speed_in_any_direction_in_km/s": 7.15, "lowest_sound_speed_in_any_direction_in_km/s": 3.18, "acoustic_impedance_of_a_polycrystal_in_MRayl": 21.5, "Debye_temperature_from_the_elastic_constants_in_K": 499, "least_lattice_thermal_conductivity_at_300_K_by_Cahill's_model_in_W/(m_K)": 1.14, "lattice_thermal_conductivity_at_300_K_by_Slack's_formula_in_W/(m_K)": 12.9}, "structure": {"cell": {"a": 5.42}, "sites": [["Ca", "4a", 0, 0, 0], ["F", "8c", 0.25, 0.25, 0.25]], "relaxed_in": "PBEsol", "starting_structure": "a measured one from the Crystallography Open Database"}, "notes_on_the_results": {"notes": ["Sound, from the elastic constants by the DFT code's PBEsol: in a polycrystal 6.61 km/s lengthwise and 3.59 in shear, from a bulk modulus of 86.6 GPa, a shear modulus of 41.9 GPa and a density of 3.26 g/cm³. Its acoustic impedance is 21.5 MRayl.", "The three waves' speeds in km/s are 7.15, 3.18 and 3.18 along a. Over all directions they range from 3.18 to 7.15.", "Debye temperature: 499 K, from a mean speed of 3.97 km/s, which is over the single crystal's directions and weights the slowest waves most.", "Cahill's model gives 1.14 W/(m K) at 300 K for the conductivity that its lattice would have as a glass, which is roughly the least that it could have.", "Slack's formula gives 13 W/(m K) at 300 K, for 3 atoms in the primitive cell and a Grüneisen parameter of 1.72, which is only guessed from Poisson's ratio, 0.29. No scattering of phonons was calculated."]}, "run_times": {"this_calculation": ["PBEsol relaxation in a fixed cell for the elastic constants, 2 runs (3 atoms, 432 k-points, 3 steps): 3 s each on 4 vCPUs (Intel Xeon)."]}}